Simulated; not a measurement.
{"material": "amorphous Si₅₆B₂₉Al₁₅ oxynitride with 30% N", "nominal_atomic_percent": {"Al": 5.89, "B": 11.38, "N": 18.23, "O": 42.53, "Si": 21.98}, "how_its_cells_were_made": "The learned potential PET-MAD-S 1.6 cooled 6 melts of about 102 atoms (starting temperature 3900 to 4500 K) at 110 to 120 K/ps, with its pressure corrected to DFT's, to 45% of their starting temperature, and then to 300 K in a few ps. VASP, in r²SCAN+rVV10 without spin, then relaxed each glass's atoms and volume at 0 K. Springs kept the hot anions from pairing. So fast a quench leaves more disorder than a real glass has, and the composition may really crystallise or unmix.", "caution": "Some of these results are doubtful; see the notes after them.", "cell": "Number 4 of 6. One cell's values scatter about the glass's.", "atoms_in_the_cell": {"Al": 6, "B": 11, "N": 19, "O": 43, "Si": 23}, "structure": {"method": "A learned potential's quench, last relaxed in r²SCAN+rVV10 by our DFT code.", "cubic_cell_side_angstrom": 11.262, "positions_angstrom": {"Al": [[8.47, 3.45, 4.12], [6.89, 11.15, 10.13], [8.98, 9.11, 11.02], [1.55, 3.84, 6.75], [10.0, 10.32, 2.49], [10.22, 4.16, 6.96]], "B": [[4.31, 8.9, 5.56], [4.94, 5.85, 3.64], [10.37, 6.79, 10.8], [8.91, 8.37, 7.17], [6.73, 1.85, 0.98], [7.33, 9.64, 1.16], [8.99, 2.52, 1.64], [6.22, 8.25, 10.52], [10.93, 4.71, 4.79], [10.86, 3.95, 2.54], [8.55, 0.98, 4.26]], "N": [[9.74, 8.99, 8.19], [7.0, 9.42, 10.87], [7.75, 1.87, 4.88], [5.42, 0.88, 6.55], [6.28, 9.31, 2.12], [5.57, 7.91, 9.26], [1.44, 9.22, 8.34], [10.77, 9.76, 10.25], [4.11, 5.11, 4.29], [9.66, 3.22, 2.69], [1.43, 4.48, 10.42], [6.17, 7.23, 0.31], [5.83, 6.62, 2.96], [8.69, 9.86, 1.36], [10.79, 2.26, 9.44], [5.5, 1.04, 9.48], [8.69, 0.24, 9.68], [9.02, 7.28, 10.88], [2.93, 8.93, 5.79]], "O": [[3.2, 7.79, 10.52], [0.47, 3.91, 1.48], [9.41, 0.37, 3.59], [9.4, 8.01, 5.95], [3.72, 10.63, 8.39], [4.9, 9.1, 4.34], [4.03, 5.46, 9.75], [7.9, 5.58, 1.52], [5.1, 2.54, 4.47], [8.49, 7.02, 3.66], [2.62, 3.16, 5.49], [10.17, 9.07, 3.69], [9.7, 4.17, 5.24], [3.24, 7.21, 8.0], [0.16, 2.56, 6.81], [5.24, 8.67, 6.6], [8.08, 2.79, 9.86], [11.22, 7.12, 9.69], [11.01, 6.21, 0.59], [6.07, 0.15, 3.93], [5.61, 2.61, 0.58], [10.5, 0.2, 7.71], [1.64, 0.86, 8.28], [7.62, 9.37, 4.54], [3.88, 8.05, 1.73], [8.74, 4.39, 7.85], [0.03, 4.84, 3.52], [1.39, 8.69, 0.78], [1.93, 10.81, 10.54], [0.18, 4.57, 8.16], [7.29, 4.68, 3.96], [9.59, 1.93, 0.56], [6.9, 0.64, 0.48], [0.11, 10.81, 1.48], [2.71, 3.98, 8.01], [0.46, 4.98, 5.86], [7.39, 5.29, 10.13], [7.61, 2.47, 1.83], [2.25, 6.13, 1.16], [3.6, 2.96, 10.23], [9.89, 4.59, 10.23], [7.61, 8.14, 7.49], [6.33, 10.3, 8.36]], "Si": [[5.48, 7.84, 1.78], [2.64, 7.67, 0.77], [6.17, 8.72, 7.87], [9.29, 1.75, 10.24], [4.08, 7.04, 9.4], [1.02, 5.2, 0.66], [11.22, 8.58, 9.03], [2.56, 8.49, 7.28], [0.0, 3.94, 9.63], [7.66, 6.34, 0.11], [4.94, 2.19, 10.46], [0.16, 1.48, 8.04], [6.24, 9.81, 3.77], [0.77, 10.1, 0.23], [7.46, 5.96, 3.04], [5.14, 0.22, 8.0], [8.47, 4.31, 9.43], [9.8, 10.57, 8.86], [3.94, 3.58, 4.78], [6.03, 1.31, 5.1], [2.19, 10.73, 8.92], [2.91, 4.29, 9.56], [8.94, 8.39, 4.42]]}}, "density": {"method": "The volume that VASP's r²SCAN+rVV10 gave after the learned potential's quench.", "known_error": "It was 4% from the measured density (root mean square) in 45 oxide glasses and dense films.", "caution": "Some of these results are doubtful; see the notes after them.", "g_per_cm3": 2.19, "notes_on_the_results": {"caution": ["In this cell, 7.5% of the volume lies over 2.2 Å from any atom, where another cell of this glass has 1%. Such holes can put the density, the conductivity and the dielectric constants far under a dense film's."]}}, "thermal_conductivity": {"method": "Calculated by the harmonic theory of Allen and Feldman, in r²SCAN+rVV10 without spin, by our plane-wave PAW DFT code. That relaxed the cell's atoms again at its volume, to 0.003 eV/Å, and found its force constants by perturbation theory, at 500 eV and Γ. They were interpolated to 4×4×4 wavevectors, with the long-ranged forces of the Born charges. A mode's diffusivity sums its couplings to the others by the heat flux, and we gave that sum's delta function a Gaussian's standard deviation of 1.7 meV, which is four spacings of the lower half of the modes. The modes have Bose–Einstein statistics, and the structure is frozen at every temperature. Anharmonicity, the long free paths of sound waves, any electrons' heat and a film's interfaces are left out.", "known_error": "It usually reads low, and it failed its check on films. For about 55 bulk oxide glasses at room temperature, it gave a median 0.8 of the measured value, and 0.65 to 1.1 for eight in ten. About a quarter of those were measured as diffusivities, which we multiplied by our own heat capacities. For 19 oxide and nitride films the median was 0.8 too, but that range was 0.5 to 1.6, and it predicted the changes between one laboratory's films no better than assuming none. In–Zn and In–Ga–Zn oxides read 0.45 to 0.75, and no oxide of Hf or Zr could be checked. Other temperatures are nearly unchecked, and the cold values can be much lower still, as Si₃N₄'s was at 100 K.", "at_300_k_w_per_m_k": 0.789, "along_x_y_and_z_at_300_k_w_per_m_k": [0.788, 0.74, 0.838], "by_temperature_w_per_m_k": {"100 K": 0.351, "150 K": 0.515, "200 K": 0.634, "250 K": 0.722, "300 K": 0.789, "400 K": 0.88, "500 K": 0.936, "600 K": 0.974}}, "dielectric_response": {"method": "Perturbation theory in r²SCAN+rVV10 by our DFT code, on a shifted 2×2×2 mesh, with the ions' part from the harmonic modes at Γ. One soft mode can dominate that part in a cell.", "known_error": "These weren't themselves checked against measurements. In 356 oxide cells both constants were a median 2% above those of a method in VASP, whose static constant erred by about 25% against measured oxides. That one was 1.6 to 1.8 times too high for five of nine films with much La or Zr, and only 0.4 to 0.6 of the four highest measured constants, those of Nb₂O₅, SrTa₂O₆, LaLuO₃ and a bismuth borate.", "electronic_dielectric_constant": 2.5, "static_dielectric_constant": 4.54, "mean_born_charges_e": {"Al": 2.68, "B": 2.04, "N": -1.98, "O": -1.67, "Si": 3.09}}, "notes_on_the_results": {"caution": ["In this cell, as last relaxed in r²SCAN+rVV10 by our DFT code, boron has only two neighbours within 2 Å at 2 of 11 sites. The learned potential's fast quench often leaves such atoms, which a real glass needn't have. In r²SCAN+rVV10, cells with them typically have a harmonic mode at 1,800 to 2,100 cm⁻¹, which cells without them lack."]}, "run_times": ["r²SCAN+rVV10 relaxation, perturbation theory with a field and Allen–Feldman sums in our DFT code (102 atoms): 443 s on 16 vCPUs (AMD EPYC)."]}